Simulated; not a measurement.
{"material": "amorphous Sb₃₃Ge₁₃Te₅₄", "family": "selector and phase-change alloys", "design": {"base": "Te", "second": "Ge", "second_percent": 13, "third": "Sb", "third_percent": 33, "fourth": null, "fourth_percent": 0}, "nominal_atomic_percent": {"Ge": 13.0, "Sb": 33.0, "Te": 54.0}, "method": "One cell of this glass, which learned potentials quenched from the melt and DFT then relaxed. One cell's values scatter about the glass's. The melts were cooled under a load, which was chosen to bring six trial glasses near their measured densities. So fast a quench leaves more disorder than a real glass has, and the composition may really crystallise or unmix. VASP then calculated the cells in r²SCAN+rVV10 at one k-point, without spin. A cell counts as relaxed if no force is over 0.15 eV/Å. A learned potential proposes how the ions follow a strain or a field, and directions in which it slides are pinned. That can leave one cell's modulus a fifth too high. The moduli are Voigt's averages, an upper bound. Neighbours are counted within 0.4 Å of the sum of their covalent radii but not across four-membered rings, and their means are over the atoms. The mean bond length averages each kind of bond's median. The formation energy is from the elements' crystals and molecules, whose runs had their own cutoff and k-meshes, with no correction. The electrons' responses are plain r²SCAN's. The spectrum is of independent electrons on a finer mesh, with the empty bands raised by HSE06's shift. Tauc's line is fitted where α is 100,000 to 400,000 per cm. The index is at 1550 nm, from that spectrum alone. The index leaves out the defects' absorption, below the Tauc gap or under 0.25 eV in r²SCAN. A nearly gapless cell's index can be a fifth from the others'.", "check_against_measurements": {"summary": "Against measurements on chalcogenide films and glasses, this method's mean error, and its root-mean-square error in a change, were: density 3% low and 4% (32 cases, and 1 with no value); Young's modulus 14% low and 20% (32 cases); index 7% high and 11% (18 cases); dielectric constant κ 4% high and 24% (8 cases, and 2 with no value); Tauc gap 22% low and 29% (27 cases). Over amorphous materials of all sorts, they were 1% high and 2% for 50 bond lengths, and 1% high and 13% for 53 coordination numbers. Between like materials the Tauc gap did no better than predicting no change. There were too few cases to judge dielectric constant κ. No formation energy or thermal conductivity was compared.", "properties": {"density": {"bar": "met", "least_change_taken_as_resolved": "10%"}, "Young's modulus": {"bar": "missed, with an error in a change of 20%, against a bar of 13% and 44% for predicting no change", "least_change_taken_as_resolved": "22%"}, "refractive index": {"bar": "missed, with an error in a change of 11%, against a bar of 3.5% and 22% for predicting no change", "least_change_taken_as_resolved": "13%"}, "mean bond length": {"bar": "missed, with an error in a change of 2.7% among films, against a bar of 2% and 22% for predicting no change", "least_change_taken_as_resolved": "4%"}, "mean coordination number": {"bar": "missed, with an error in a change of 13% (15% among films), against a bar of 10% and 69% for predicting no change", "least_change_taken_as_resolved": "17%"}}, "failed": {"Tauc gap, between like materials": "an error in a change of 29%, against a bar of 9% and 24% for predicting no change"}}, "atoms_in_the_cell": {"Ge": 13, "Sb": 34, "Te": 55}, "density_g_per_cm3": 5.795, "youngs_modulus_gpa": 20.694, "mean_coordination": 2.804, "mean_bond_length_angstrom": 2.859, "formation_energy_ev_per_atom": 0.013, "bulk_modulus_gpa": 18.176, "shear_modulus_gpa": 7.897, "failures": [], "structure_from_the_learned_potential": {"cubic_cell_side_angstrom": 14.933, "positions_angstrom": {"Ge": [[6.329, 10.732, 3.86], [14.488, 7.925, 4.471], [14.524, 0.587, 1.216], [2.909, 12.674, 8.864], [14.821, 0.886, 8.728], [7.893, 7.165, 12.707], [7.094, 7.614, 9.242], [4.981, 4.546, 2.2], [6.955, 13.087, 4.402], [8.956, 4.614, 0.257], [1.725, 10.589, 9.575], [13.384, 10.453, 6.853], [13.118, 13.729, 13.254]], "Sb": [[4.648, 5.902, 11.157], [9.288, 12.169, 0.398], [4.769, 14.689, 11.678], [0.416, 11.535, 11.684], [13.632, 2.483, 5.404], [5.57, 12.933, 0.428], [4.83, 8.239, 14.422], [3.214, 13.86, 14.005], [1.901, 4.568, 14.119], [12.909, 2.906, 13.015], [0.002, 6.136, 10.902], [11.519, 14.326, 7.16], [5.307, 7.333, 5.892], [11.931, 5.598, 6.526], [5.084, 10.484, 11.974], [7.609, 13.69, 6.966], [9.1, 2.88, 8.117], [2.57, 10.281, 5.657], [2.908, 2.905, 9.389], [2.645, 11.103, 13.457], [9.758, 0.94, 14.413], [2.413, 1.699, 3.181], [8.805, 9.104, 2.822], [7.385, 1.373, 9.903], [6.155, 2.331, 5.369], [10.651, 4.593, 11.353], [8.997, 10.464, 8.113], [6.333, 0.606, 1.38], [0.377, 13.726, 5.429], [0.913, 8.725, 0.468], [3.294, 8.327, 2.115], [8.567, 5.507, 4.286], [12.338, 9.677, 0.186], [11.304, 9.044, 11.334]], "Te": [[3.332, 13.211, 6.373], [11.147, 11.569, 13.071], [7.855, 5.375, 10.59], [5.407, 0.751, 7.887], [7.354, 13.286, 13.198], [7.913, 9.589, 0.189], [0.028, 10.718, 4.358], [9.029, 7.739, 7.374], [0.376, 8.947, 8.07], [6.232, 7.147, 3.239], [14.168, 9.013, 12.207], [0.251, 3.206, 10.464], [8.0, 2.776, 13.231], [4.979, 14.855, 3.776], [2.069, 14.578, 10.472], [9.006, 14.031, 9.737], [11.61, 10.86, 9.202], [4.337, 3.15, 11.823], [5.38, 12.508, 9.881], [3.757, 11.175, 3.137], [2.608, 7.092, 12.881], [9.747, 11.88, 5.738], [11.103, 3.831, 4.448], [9.177, 0.957, 5.957], [12.413, 1.969, 8.172], [2.22, 5.568, 1.816], [14.601, 11.283, 0.635], [5.775, 10.116, 6.406], [11.442, 3.063, 0.568], [12.617, 14.558, 4.539], [10.216, 6.686, 2.235], [11.295, 0.496, 12.058], [14.709, 2.882, 2.503], [7.652, 3.304, 2.748], [3.826, 2.259, 0.768], [8.178, 9.417, 11.019], [12.244, 6.431, 9.81], [1.42, 13.992, 2.264], [6.077, 5.695, 14.542], [3.924, 3.968, 4.845], [14.671, 5.155, 6.182], [11.125, 10.882, 2.469], [12.349, 14.102, 0.908], [7.06, 4.495, 7.099], [14.279, 13.059, 8.077], [8.674, 14.124, 2.708], [14.131, 5.628, 13.643], [11.992, 8.275, 5.447], [3.829, 9.02, 9.903], [3.123, 5.67, 8.783], [1.291, 1.471, 6.439], [13.752, 7.443, 1.915], [0.305, 1.282, 13.728], [10.402, 6.417, 13.515], [2.573, 7.385, 5.072]]}}, "structure_relaxed_by_dft": {"cubic_cell_side_angstrom": 15.136, "positions_angstrom": {"Ge": [[6.378, 10.969, 3.805], [14.839, 8.122, 4.36], [14.63, 0.623, 1.134], [3.097, 12.726, 8.989], [0.023, 0.863, 8.709], [7.788, 7.254, 12.627], [7.328, 7.7, 9.114], [4.981, 4.536, 2.263], [7.019, 13.324, 4.437], [8.96, 5.032, 0.472], [1.783, 10.711, 9.713], [13.702, 10.576, 6.898], [12.961, 13.827, 13.351]], "Sb": [[4.759, 5.967, 11.411], [9.256, 12.158, 0.372], [4.815, 14.805, 11.884], [0.467, 11.813, 11.806], [13.88, 2.597, 5.45], [5.63, 13.062, 0.387], [4.92, 8.373, 14.731], [3.246, 14.007, 14.196], [1.903, 4.618, 14.491], [13.091, 2.931, 13.191], [15.066, 6.226, 11.14], [11.7, 14.525, 7.15], [5.406, 7.484, 6.006], [12.213, 5.804, 6.717], [5.124, 10.541, 12.246], [7.845, 13.81, 7.002], [9.338, 2.911, 8.169], [2.708, 10.482, 5.698], [2.816, 3.026, 9.633], [2.628, 11.264, 13.645], [9.945, 1.144, 14.872], [2.421, 1.764, 3.127], [8.638, 9.171, 2.92], [7.78, 1.215, 9.984], [6.252, 2.35, 5.487], [10.239, 4.376, 12.014], [9.334, 10.678, 8.223], [6.427, 0.475, 1.449], [0.309, 13.982, 5.399], [0.954, 9.012, 0.403], [3.278, 8.44, 2.195], [8.711, 5.528, 4.384], [12.454, 9.789, 0.141], [11.673, 8.917, 11.348]], "Te": [[3.367, 13.462, 6.54], [11.115, 11.739, 13.29], [7.924, 5.359, 10.543], [5.691, 0.709, 8.116], [7.349, 13.676, 13.374], [7.911, 9.521, 0.186], [0.139, 10.858, 4.417], [9.356, 7.97, 7.378], [0.444, 9.075, 8.202], [6.27, 7.238, 3.325], [14.328, 9.168, 12.428], [0.106, 3.342, 10.501], [8.179, 2.974, 13.52], [4.999, 15.05, 3.84], [2.055, 14.473, 10.663], [9.513, 14.119, 9.666], [11.981, 10.839, 9.309], [4.365, 3.227, 11.982], [5.534, 12.639, 10.154], [3.776, 11.319, 3.103], [2.68, 7.093, 13.179], [9.963, 12.041, 5.777], [11.302, 4.07, 4.643], [9.359, 0.974, 6.017], [12.692, 1.941, 8.134], [2.154, 5.651, 1.982], [14.667, 11.469, 0.639], [5.981, 10.264, 6.375], [11.679, 3.31, 0.556], [12.846, 14.858, 4.482], [10.267, 6.81, 2.283], [11.118, 0.589, 12.386], [14.948, 2.956, 2.388], [7.751, 3.375, 2.781], [3.958, 2.299, 0.763], [8.202, 9.482, 10.995], [12.429, 6.351, 10.11], [1.332, 14.271, 2.288], [6.136, 5.78, 14.797], [4.008, 3.976, 4.958], [14.917, 5.143, 6.446], [11.064, 10.977, 2.376], [12.438, 14.317, 0.837], [7.219, 4.486, 7.164], [14.458, 13.328, 8.137], [8.787, 14.3, 2.733], [14.327, 5.602, 13.896], [12.388, 8.431, 5.504], [3.814, 9.089, 10.219], [3.172, 5.752, 9.061], [1.33, 1.464, 6.275], [13.973, 7.677, 1.834], [0.24, 1.237, 13.826], [10.272, 6.652, 13.692], [2.656, 7.529, 5.248]]}}, "run_times": ["melt and quench on a learned NEP in LAMMPS, and an anneal on PET-MAD-S 1.6, 6 runs (98 to 102 atoms): 1,151 to 1,814 s each on 4 vCPUs (AMD EPYC).", "r²SCAN+rVV10 relaxation in VASP, 6 runs (98 to 102 atoms): 567 to 1,779 s each on 16 vCPUs (AMD EPYC).", "r²SCAN response to a field in VASP (98 atoms): 1,679 s on 16 vCPUs (Intel Xeon).", "r²SCAN+rVV10 force constants in VASP (98 atoms): 717 s on 16 vCPUs (AMD EPYC).", "r²SCAN+rVV10 elastic constants in VASP, 6 runs (98 to 102 atoms): 760 to 1,480 s each on 16 vCPUs (AMD EPYC, Intel Xeon).", "HSE06 levels in VASP, 4 runs (98 to 102 atoms): 159 to 310 s each on 16 vCPUs (AMD EPYC).", "r²SCAN optical spectrum in VASP, 4 runs (98 to 102 atoms): 384 to 1,042 s each on 16 vCPUs (AMD EPYC, Intel Xeon).", "r²SCAN response to a field in VASP, with no result, 3 runs: 77 to 12,825 s each on 16 vCPUs (AMD EPYC)."]}